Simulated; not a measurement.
{"formula": "Zr2Nb2Ru", "space_group": "I4/mmm", "property": "relaxed structure and formation energy", "method": {"name": "r²SCAN", "program": "dft", "known_error": "On alloys and other crystals with few anions or none in our tests, it missed measured formation enthalpies by 0.05 eV per atom and volumes by 1.5% on average. Its competing phases and elements may have used any of our builds. Put on one zero, their energies agreed within 0.13 meV per atom in nine of ten, but about one magnetic run in fifty ended in another state."}, "notes": ["A learned potential took the relaxation's first steps, and DFT finished it. No distortion of lower symmetry was looked for, except any that an order of spins or orbitals brings, so the crystal may be unstable against one.", "The hull is built from a list of measured and predicted phases of these elements, in the same method. Most of those were relaxed by a learned potential and then loosely by DFT, which in a few left the potential's cell as it was.", "In our tests the cohesive energies of 22 transition metals missed by 0.4 eV per atom on average, and a compound carries its elements' errors in proportion.", "The states at the Fermi level are averaged over about 0.1 eV.", "The formation energy is relative to ω-Zr (lower in r²SCAN than its usual form), bcc Nb and hcp Ru.", "Our list of phases has no other structure of this formula, so none was compared."], "values": {"formation_energy_eV_per_atom": -0.259, "energy_above_hull_meV_per_atom": 29, "cohesive_energy_eV_per_atom": 6.37, "band_gap_eV": 0.0, "states_at_fermi_level_per_eV_per_atom": 0.93, "unenhanced_sommerfeld_coefficient_mJ_per_K2_per_mol_of_atoms": 2.2, "density_g_per_cm3": 8.38, "volume_Å3_per_atom": 18.61, "magnetic_order": "none", "dimensions_of_bonding": 3, "is_polar": false, "nearest_neighbours_Å": {"Nb–Nb": 2.77, "Zr–Ru": 2.84}, "neighbours": {"Zr": "4 Ru at 2.84 Å, 5 Nb (4 at 3.01 and 1 at 3.36 Å) and 5 Zr (1 at 3.21 and 4 at 3.32 Å)", "Nb": "8 Nb (4 at 2.77 and 4 at 3.32 Å) and 5 Zr (4 at 3.01 and 1 at 3.36 Å)", "Ru": "8 Zr at 2.84 Å and 4 Ru at 3.32 Å"}, "shortest_distances_of_other_pairs_Å": {"Nb–Ru": 3.49}, "lowest_mixture_of_other_formulas": [{"formula": "ZrRu", "space_group": "Pm-3m", "share_of_atoms": 0.4, "formation_energy_eV_per_atom": -0.72, "structure_is_from": "the Materials Project"}, {"formula": "Nb", "share_of_atoms": 0.4}, {"formula": "Zr", "share_of_atoms": 0.2}], "energy_above_that_mixture_meV_per_atom": 29}, "structure": {"cell": {"a": 3.318, "c": 16.901}, "sites": [["Zr", "4e", 0, 0, 0.405], ["Nb", "4e", 0, 0, 0.2064], ["Ru", "2a", 0, 0, 0]], "relaxed_in": "r²SCAN", "before_relaxation": {"source": "a calculated one from the Alexandria database", "space_group": "I4/mmm", "cell": {"a": 3.333, "c": 16.943}, "sites": [["Zr", "4e", 0, 0, 0.4047], ["Nb", "4e", 0, 0, 0.2061], ["Ru", "2a", 0, 0, 0]]}}, "notes_on_the_results": {"notes": ["No lower state came from starting with parallel or opposed spins."]}, "run_times": {"relaxation_and_ground_state": ["The learned potential PET-MAD, first guess at the structure, which DFT may not use (5 atoms): 10 s on 4 vCPUs (Intel Xeon).", "r²SCAN single point, 16 runs: from 4 s (5 atoms, 576 k-points, light settings) to 31 s (10 atoms, 256 k-points, spin-polarised, light settings) on 4 vCPUs (AMD EPYC), summing to 3.6 min.", "r²SCAN single point (10 atoms, 288 k-points, spin-polarised, light settings): 12 s on 16 vCPUs (AMD EPYC).", "r²SCAN relaxation (5 atoms, 512 k-points, 5 steps): 14 s on 4 vCPUs (AMD EPYC).", "r²SCAN relaxation (5 atoms, 1,125 k-points, 5 steps): 9 s on 16 vCPUs (AMD EPYC).", "r²SCAN single point with band energies (5 atoms, 576 k-points, bands at 218 k-points): 7 s on 4 vCPUs (AMD EPYC).", "Together these used 22 vCPU-minutes."]}}